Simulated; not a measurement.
{"formula": "Ti2IrPtCu2In2", "space_group": "P-4m2", "property": "relaxed structure and formation energy", "method": {"name": "r²SCAN", "program": "dft", "known_error": "On alloys and other crystals with few anions or none in our tests, it missed measured formation enthalpies by 0.05 eV per atom and volumes by 1.5% on average. Its competing phases and elements may have used any of our builds. Put on one zero, their energies agreed within 0.13 meV per atom in nine of ten, but about one magnetic run in fifty ended in another state."}, "notes": ["A learned potential took the relaxation's first steps, and DFT finished it. No distortion of lower symmetry was looked for, except any that an order of spins or orbitals brings, so the crystal may be unstable against one.", "The values with spin–orbit coupling rest on a further run, with no atom moved. All the others leave it out.", "The hull is built from a list of measured and predicted phases of these elements, in the same method. Most of those were relaxed by a learned potential and then loosely by DFT, which in a few left the potential's cell as it was.", "In our tests the cohesive energies of 22 transition metals missed by 0.4 eV per atom on average, and a compound carries its elements' errors in proportion.", "The states at the Fermi level are averaged over about 0.1 eV.", "A label such as Cu1 counts that element's sites, in the structure's order.", "Our list of phases has no other structure of this formula, so none was compared."], "structure": {"cell": {"a": 4.453, "c": 6.314}, "sites": [["Ti", "2g", 0, 0.5, 0.2416], ["Ir", "1a", 0, 0, 0], ["Pt", "1c", 0.5, 0.5, 0.5], ["Cu", "1b", 0.5, 0.5, 0], ["Cu", "1d", 0, 0, 0.5], ["In", "2g", 0, 0.5, 0.7485]], "relaxed_in": "r²SCAN", "before_relaxation": {"source": "a calculated one from the Open Quantum Materials Database", "space_group": "P-4m2", "cell": {"a": 4.482, "c": 6.347}, "sites": [["Ti", "2g", 0, 0.5, 0.242], ["Ir", "1a", 0, 0, 0], ["Pt", "1c", 0.5, 0.5, 0.5], ["Cu", "1b", 0.5, 0.5, 0], ["Cu", "1d", 0, 0, 0.5], ["In", "2g", 0, 0.5, 0.7489]]}}, "values": {"formation_energy_eV_per_atom": -0.475, "energy_above_hull_meV_per_atom": 68, "cohesive_energy_eV_per_atom": 4.82, "band_gap_eV": 0.0, "states_at_fermi_level_per_eV_per_atom": 0.64, "unenhanced_sommerfeld_coefficient_mJ_per_K2_per_mol_of_atoms": 1.5, "density_g_per_cm3": 11.14, "volume_Å3_per_atom": 15.65, "magnetic_order": "none", "formation_energy_with_spin_orbit_eV_per_atom": -0.468, "band_gap_with_spin_orbit_eV": 0.0, "states_at_fermi_level_with_spin_orbit_per_eV_per_atom": 0.63, "dimensions_of_bonding": 3, "is_polar": false, "nearest_neighbours_Å": {"Ti–Cu": 2.7, "Ti–Ir": 2.7, "Cu–In": 2.72, "Pt–In": 2.72}, "neighbours": {"Ti": "2 Ir at 2.70 Å, 4 Cu (2 at 2.70 and 2 at 2.76 Å), 2 Pt at 2.76 Å and 6 In (1 at 3.11, 4 at 3.15 and 1 at 3.20 Å)", "Ir": "4 Ti at 2.70 Å, 4 In at 2.73 Å and 6 Cu (4 at 3.15 and 2 at 3.16 Å)", "Pt": "4 In at 2.72 Å, 4 Ti at 2.76 Å and 6 Cu (4 at 3.15 and 2 at 3.16 Å)", "Cu1": "4 Ti at 2.70 Å, 4 In at 2.73 Å, 4 Ir at 3.15 Å and 2 Pt at 3.16 Å", "Cu2": "4 In at 2.72 Å, 4 Ti at 2.76 Å, 4 Pt at 3.15 Å and 2 Ir at 3.16 Å", "In": "2 Pt at 2.72 Å, 4 Cu (2 at 2.72 and 2 at 2.73 Å), 2 Ir at 2.73 Å and 6 Ti (1 at 3.11, 4 at 3.15 and 1 at 3.20 Å)"}, "lowest_mixture_of_other_formulas": [{"formula": "Ti3Ir2In3", "space_group": "P-62m", "share_of_atoms": 0.333, "formation_energy_eV_per_atom": -0.617, "structure_is_by_analogy": true}, {"formula": "Cu", "share_of_atoms": 0.25}, {"formula": "Ti2Pt2In", "space_group": "P4_2/mnm", "share_of_atoms": 0.208, "formation_energy_eV_per_atom": -0.87, "structure_is_by_analogy": true}, {"formula": "PtIn2", "space_group": "Fm-3m", "share_of_atoms": 0.125, "formation_energy_eV_per_atom": -0.608, "structure_is_from": "the Materials Project"}, {"formula": "TiIr", "space_group": "Cmmm", "share_of_atoms": 0.083, "formation_energy_eV_per_atom": -0.957, "structure_is_from": "OQMD"}], "energy_above_that_mixture_meV_per_atom": 68}, "notes_on_the_results": {"notes": ["The formation energy is relative to ω-Ti (lower in r²SCAN than its usual form), fcc Ir, fcc Pt, fcc Cu and tetragonal In.", "No lower state came from starting with parallel or opposed spins."]}, "run_times": {"relaxation_and_ground_state": ["The learned potential PET-MAD, first guess at the structure, which DFT may not use (8 atoms): 11 s on 4 vCPUs (Intel Xeon).", "r²SCAN single point, 9 runs: from 12 s (8 atoms, 256 k-points, light settings) to 53 s (16 atoms, 128 k-points, spin-polarised, light settings) on 4 vCPUs (AMD EPYC), summing to 3.7 min.", "r²SCAN single point, 2 runs (16 atoms, 128 k-points, spin-polarised, light settings): 17 to 20 s each on 16 vCPUs (AMD EPYC).", "r²SCAN relaxation (8 atoms, 294 k-points, 5 steps): 29 s on 4 vCPUs (AMD EPYC).", "r²SCAN single point with band energies (8 atoms, 392 k-points, bands at 186 k-points): 34 s on 4 vCPUs (AMD EPYC).", "r²SCAN single point with density of states (8 atoms, 245 k-points, 1,960-point k-mesh for the density of states): 27 s on 4 vCPUs (AMD EPYC).", "r²SCAN+SOC single point with density of states (8 atoms, 245 k-points, 1,960-point k-mesh for the density of states): 29 s on 16 vCPUs (AMD EPYC).", "Together these used 39 vCPU-minutes."]}}